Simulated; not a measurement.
{"formula": "CaLa5Au6", "space_group": "Immm", "property": "Bader charges", "method": {"name": "r²SCAN, with Bader's analysis of the density", "program": "our DFT code", "known_error": "In our tests on over 100 crystals, our DFT code's and VASP's mean charges of an element differed by 0.01 e in the median, and by about 0.3 e at most, in perchlorates, where our DFT code's match a calculation with all the electrons."}, "notes": ["A Bader charge is not an oxidation state: in a salt it's usually smaller, and in an alloy it also counts how the atoms share the space.", "Our own script averages the atoms' charges, and gives any maximum of the density on a bond between two like atoms of a non-metal or metalloid to those atoms.", "Electrons between the atoms, as in an electride, count as an atom's unless the density has a maximum there.", "The values leave out spin–orbit coupling."], "structure": {"cell": {"a": 5.315, "b": 7.483, "c": 15.924}, "sites": [["Ca", "2a", 0, 0, 0], ["La", "2d", 0.5, 0, 0.5], ["La", "4i", 0, 0, 0.331], ["La", "4j", 0.5, 0, 0.1599], ["Au", "4h", 0, 0.2414, 0.5], ["Au", "8l", 0, 0.2537, 0.1679]], "relaxed_in": "r²SCAN", "starting_structure": "a calculated one from the Alexandria database"}, "values": {"mean_charges_e": {"Ca": 1.38, "La": 1.51, "Au": -1.49}, "mean_basin_volumes_Å3": {"Ca": 14.7, "La": 22.5, "Au": 31.6}}, "ground_state": {"method": "r²SCAN", "program": "our DFT code", "energy_above_hull_meV_per_atom": 50, "magnetic_order": "none"}, "run_times": {"this_property": ["Our DFT code, r²SCAN single point with Bader charges (12 atoms, 320 k-points): 21 s on 16 vCPUs (Intel Xeon)."]}}